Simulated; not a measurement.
{"formula": "BiTa7O19", "space_group": "P-6c2", "property": "surface energy and band edges", "of": {"face": "(1 0 -1 0)", "terminations": ["2 O, with BiO2 at 0.47 Å beneath it as cut", "O, with Ta2O2 at 0.22 Å beneath it as cut"]}, "method": {"name": "r²SCAN on a slab", "program": "dft"}, "notes": ["The cut breaks 9.6 Ta–O (1.99 to 2.05 Å) and 3.2 Bi–O (2.43 Å) bonds per nm², for the two new faces together.", "The slab's two sides differ, so its energy and stress are their means, and any pair of numbers is in the order of the terminations.", "The slab is bare and stoichiometric. A learned potential (PET-OMat) chose its cut.", "The values leave out spin–orbit coupling.", "The remaining notes are on the crystal's structure and ground state.", "With spin–orbit coupling a gap in r²SCAN is usually too narrow, so it needn't be nearer the real one than the gap without."], "caution": "Some of these results are doubtful; see the notes after them.", "structure": {"cell": {"a": 6.226, "c": 20.055}, "sites": [["Bi", "2a", 0, 0, 0], ["Ta", "2c", "1/3", "2/3", 0], ["Ta", "12l", 0.0266, 0.3341, 0.1564], ["O", "4g", 0, 0, 0.134], ["O", "4h", "1/3", "2/3", 0.1669], ["O", "6k", 0.0437, 0.2922, 0.25], ["O", "12l", 0.0991, 0.3832, 0.0571], ["O", "12l", 0.4209, 0.0875, 0.6537]], "relaxed_in": "r²SCAN", "starting_structure": "a measured one from the Crystallography Open Database", "slab": {"atoms": 162, "thickness_A": 16.2, "surface_cell": {"a": 6.23, "b": 20.06, "gamma": 90.0}}}, "values": {"mean_surface_energy_J_per_m2": null, "ionisation_energy_eV": null, "electron_affinity_eV": null}, "ground_state": {"method": "r²SCAN", "program": "dft", "energy_above_hull_meV_per_atom": 0, "magnetic_order": "none"}, "notes_on_the_results": {"notes": ["As cut, the slab has an electric field inside, from a polar cut or from charge that passes between its sides, and it wasn't relaxed. Another termination of this face needn't have one. Such a field tilts a slab's levels, and makes its energy depend on its thickness. So its figures are unreliable, and none is given as a value.", "The remaining notes are on the crystal's structure and ground state.", "The ground state's band edges weren't searched for again with spin–orbit coupling, so its gap with that may be too wide.", "Without spin–orbit coupling, a wide gap in r²SCAN of an oxide of Bi is typically within about 10% of the measured edge of absorption."], "on_the_method": {"known_error": "None applies, since it gives no value."}}, "run_times": {"this_property": ["The learned potential PET-OMat, first guess at the structure, which DFT may not use (54 atoms): 8 s on 4 vCPUs (Intel Xeon).", "The learned potential PET-OMat, screening and relaxations of candidate slabs, 10 runs: from 13 s (at most 128 atoms) to 7.7 min (at most 200 atoms, 1 face) on 16 vCPUs (AMD EPYC), summing to 48 min.", "r²SCAN single point, 22 runs: from 33 s (108 atoms, 4 k-points, cell with vacuum) to 11 min (162 atoms, 27 k-points, cell with vacuum) on 16 vCPUs (AMD EPYC), summing to 93 min.", "r²SCAN single point, 5 runs (54 atoms): from 64 s (24 k-points) to 1.8 min (28 k-points) on 4 vCPUs (AMD EPYC), summing to 6.7 min.", "r²SCAN single point, 4 runs (270 atoms, cell with vacuum): from 11 min (18 k-points) to 22 min (27 k-points) on 32 vCPUs, summing to 61 min.", "r²SCAN relaxation in a fixed cell, 4 runs (cell with vacuum): from 1.9 min (108 atoms, 6 k-points, 10 steps) to 13 min (270 atoms, 3 k-points, 16 steps) on 16 vCPUs (AMD EPYC), summing to 25 min.", "r²SCAN single point with band energies, 2 runs (cell with vacuum): 8.0 min (216 atoms, 8 k-points, bands at 17 k-points) and 13 min (270 atoms, 4 k-points, bands at 11 k-points) on 16 vCPUs (AMD EPYC).", "r²SCAN single point with band energies, 2 runs (54 atoms, bands at 1 k-point): 27 s (9 k-points) and 30 s (16 k-points) on 4 vCPUs (AMD EPYC).", "HSE06 single point with band energies (54 atoms, 9 k-points, bands at 1 k-point): 61 s on 16 vCPUs (AMD EPYC).", "HSE06 single point, 2 runs (cell with vacuum): 24 min (108 atoms, 4 k-points) and 2.3 h (162 atoms, 2 k-points) on 32 vCPUs.", "Together these used 171 vCPU-hours.", "These runs were for 8 cuts of its faces together."]}}